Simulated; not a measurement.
{"material": "Au(001) on Ni₂B(112) (CuAl₂ structure)", "family": "metal films on borides", "design": {"metal": "Au(001)", "substrate": "Ni2B(112)"}, "interface": "Au(001) on Ni₂B(112) (CuAl₂ structure)", "metal_structure": "fcc", "model": "A clean film on a clean face, at 0 K. It is strained to a common cell with at least six of its atoms to a layer, and never to a smaller one or a multiple of that, even where the two lattices match, so it usually meets the face at many different sites. The work of adhesion is the work to part them, or twice the metal's surface energy if that is less. The contact angle follows from it by the Young–Dupré equation.", "method": "r²SCAN+rVV10 with PAW at 450 eV, in the DFT code. The learned potential PET-MAD searched for the face's reconstruction and the film's placing, and DFT relaxed the lowest that it found, with the ceramic's lower half held and the film's outer layers rigid. There is no dipole correction. Each material's crystal and surface energy, and an insulator's band edges, were calculated once beforehand, and aren't among this design's timed runs.", "check_against_measurements": {"summary": "The work of adhesion was compared with published wetting, mostly read at second hand (Samsonov 1973, Passerone 2006 and 2007, and others). Nearly all is of liquid drops, whose works were divided by 0.78, the median ratio of the liquids' measured tensions to the calculated surface energies. On 18 pairs, changes were 1.21 J/m² off, against 1.36 for predicting none. All 18 were calculated to wet fully, though 13 were measured at over 90°, perhaps on oxidised faces. Each value is then twice the metal's surface energy, whatever the substrate. With one disputed pair, Cu on TiB₂, the method is no better than predicting no change. The height is unchecked. Those pairs are all on TiB₂, ZrB₂ and HfB₂, so the other borides are unchecked, as are films of Sb, Bi and compounds.", "properties": {"work of adhesion": {"bar": "missed, with an error in a change of 1.21 J/m² where at most 0.45 was allowed, and 55% of signs right where 80% were needed", "least_change_taken_as_resolved": "1.3 J/m²"}}}, "caution": "Some of these results are doubtful; see the notes after them.", "work_of_adhesion_J_per_m2": 2.79, "work_to_part_J_per_m2": 2.95, "work_to_part_before_sides_relax_J_per_m2": 3.37, "work_to_part_by_PET_MAD_J_per_m2": 2.21, "contact_angle_degrees": 0, "metal_surface_energy_J_per_m2": 1.39, "ceramic_surface_energy_mean_of_both_faces_J_per_m2": 2.88, "first_layer_above_highest_ceramic_atom_angstrom": 1.54, "first_layer_to_nearest_ceramic_atom": {"Au–Ni": {"least_angstrom": 2.44, "mean_angstrom": 2.58}, "Au–B": {"least_angstrom": 2.21, "mean_angstrom": 2.64}}, "in_the_top_angstrom_of_a_cell_of_the_bare_face": "3 Ni and 2 B", "area_angstrom2": 84.8, "film_principal_strains": [0.0274, -0.0182], "angle_as_laid_between_film_shortest_in_plane_bond_and_face_shortest_repeat_degrees": 13.7, "k_mesh": [3, 3, 1], "crystals": ["Ni₂B is indexed in I4/mcm, with a = 4.919 Å, c = 4.199 Å, as DFT relaxed it. It started from the Crystallography Open Database's entry 1511265, which PET-MAD relaxed first."], "structure_relaxed_by_PET_MAD": {"cell_angstrom": [[-6.957, 4.063, 0.0], [-6.957, -8.126, 0.0], [0.0, 0.0, 27.243]], "elements": ["Ni", "Ni", "Ni", "Ni", "Ni", "Ni", "B", "B", "B", "Ni", "Ni", "Ni", "B", "B", "B", "Ni", "Ni", "Ni", "Ni", "Ni", "Ni", "Ni", "Ni", "Ni", "Ni", "Ni", "Ni", "B", "B", "B", "B", "B", "B", "Ni", "Ni", "Ni", "Ni", "Ni", "Ni", "Ni", "Ni", "Ni", "Ni", "Ni", "Ni", "B", "B", "B", "B", "B", "B", "Ni", "Ni", "Ni", "Ni", "Ni", "Ni", "Ni", "Ni", "Ni", "Ni", "Ni", "Ni", "B", "B", "B", "B", "B", "B", "Ni", "Ni", "Ni", "Ni", "Ni", "Ni", "Ni", "Ni", "Ni", "B", "B", "B", "Ni", "Ni", "Ni", "B", "B", "B", "Ni", "Ni", "Ni", "Au", "Au", "Au", "Au", "Au", "Au", "Au", "Au", "Au", "Au", "Au", "Au", "Au", "Au", "Au", "Au", "Au", "Au", "Au", "Au", "Au", "Au", "Au", "Au", "Au", "Au", "Au", "Au", "Au", "Au", "Au", "Au", "Au", "Au", "Au", "Au", "Au", "Au", "Au", "Au"], "positions_angstrom": [[-8.696, -3.377, 5.5], [-1.74, 0.686, 5.5], [-8.696, 0.686, 5.5], [-4.0, -4.5, 6.013], [-10.957, -4.5, 6.013], [-4.0, -0.437, 6.013], [-10.349, -2.422, 6.047], [-3.392, 1.641, 6.047], [-3.392, -2.422, 6.047], [-6.436, -4.5, 6.013], [-6.436, 3.626, 6.013], [-6.436, -0.437, 6.013], [-7.044, -2.422, 6.047], [-7.044, -6.485, 6.047], [-7.044, 1.641, 6.047], [-8.696, -1.335, 6.594], [-8.696, -5.398, 6.594], [-1.74, -1.335, 6.594], [-12.175, -2.424, 6.922], [-5.218, 1.639, 6.922], [-5.218, -2.424, 6.922], [-7.523, -3.39, 7.808], [-7.523, -7.452, 7.808], [-7.523, 0.673, 7.808], [-9.87, -3.39, 7.808], [-2.913, 0.673, 7.808], [-2.913, -3.39, 7.808], [-6.936, -1.365, 7.744], [-6.936, -5.427, 7.744], [-6.936, 2.698, 7.744], [-10.457, -1.364, 7.745], [-10.457, -5.427, 7.745], [-3.5, -1.364, 7.745], [-5.218, -4.402, 8.351], [-12.174, -4.402, 8.351], [-5.218, -0.339, 8.351], [-8.696, -1.292, 8.962], [-8.696, -5.355, 8.962], [-1.739, -1.292, 8.962], [-11.001, -2.297, 9.569], [-4.044, 1.766, 9.569], [-4.044, -2.297, 9.569], [-6.39, -6.36, 9.569], [-6.39, 1.766, 9.569], [-6.39, -2.297, 9.569], [-10.435, -0.265, 9.569], [-10.435, -4.328, 9.569], [-3.478, -0.265, 9.569], [-6.956, -0.265, 9.569], [-6.956, -4.328, 9.569], [-6.956, 3.798, 9.569], [-8.702, -3.303, 10.164], [-1.728, 0.761, 10.192], [-8.699, 0.763, 10.173], [-5.212, -4.264, 10.781], [-12.175, -4.215, 10.793], [-5.217, -0.193, 10.772], [-7.536, -1.198, 11.339], [-7.52, -5.279, 11.36], [-7.503, 2.88, 11.376], [-9.878, -1.207, 11.361], [-9.876, -5.249, 11.366], [-2.898, -1.209, 11.348], [-6.946, -3.227, 11.368], [-6.922, -7.269, 11.457], [-6.937, 0.834, 11.425], [-10.474, -3.218, 11.437], [-3.487, 0.844, 11.405], [-3.502, -3.23, 11.421], [-12.168, -2.164, 12.219], [-5.209, 1.89, 12.058], [-5.208, -2.172, 12.101], [-8.708, -3.258, 12.538], [-1.731, 0.877, 12.582], [-8.694, 0.773, 12.568], [-4.02, -4.159, 13.2], [-10.964, -4.168, 13.236], [-4.034, -0.102, 13.135], [-10.352, -2.162, 13.144], [-3.4, 1.948, 13.16], [-3.431, -2.174, 13.1], [-6.425, -4.106, 13.122], [-13.432, -4.124, 13.259], [-6.432, -0.148, 13.181], [-7.024, -2.159, 13.068], [-7.002, -6.169, 13.204], [-7.048, 1.882, 13.106], [-8.696, -1.259, 13.781], [-8.638, -5.229, 13.833], [-1.773, -1.225, 13.677], [-21.68, -0.848, 15.911], [-19.263, -2.259, 14.663], [-17.815, -5.858, 15.258], [-21.508, -3.706, 15.517], [-20.577, -6.497, 15.247], [-20.234, -9.382, 15.35], [-24.262, -4.608, 15.66], [-23.345, -7.359, 15.341], [-16.63, -3.083, 15.162], [-19.131, 0.312, 15.559], [-13.962, -2.982, 17.669], [-17.363, -1.195, 17.312], [-16.805, -4.005, 17.688], [-20.021, -2.075, 17.622], [-19.508, -4.825, 17.428], [-18.987, -7.587, 17.537], [-23.081, -2.733, 17.633], [-22.288, -5.572, 17.579], [-21.72, -8.364, 17.52], [-25.062, -6.39, 17.699], [-21.954, -0.91, 19.693], [-18.476, -2.942, 19.693], [-17.78, -5.786, 19.693], [-21.258, -3.754, 19.693], [-20.562, -6.598, 19.693], [-19.867, -9.442, 19.693], [-24.041, -4.567, 19.693], [-23.345, -7.411, 19.693], [-15.693, -2.129, 19.693], [-19.171, -0.098, 19.693], [-13.954, -3.145, 21.743], [-17.432, -1.113, 21.743], [-16.736, -3.957, 21.743], [-20.215, -1.926, 21.743], [-19.519, -4.77, 21.743], [-18.823, -7.614, 21.743], [-22.997, -2.738, 21.743], [-22.302, -5.582, 21.743], [-21.606, -8.426, 21.743], [-25.084, -6.395, 21.743]]}, "structure_relaxed_by_DFT": {"cell_angstrom": [[-6.957, 4.063, 0.0], [-6.957, -8.126, 0.0], [0.0, 0.0, 27.243]], "elements": ["Ni", "Ni", "Ni", "Ni", "Ni", "Ni", "B", "B", "B", "Ni", "Ni", "Ni", "B", "B", "B", "Ni", "Ni", "Ni", "Ni", "Ni", "Ni", "Ni", "Ni", "Ni", "Ni", "Ni", "Ni", "B", "B", "B", "B", "B", "B", "Ni", "Ni", "Ni", "Ni", "Ni", "Ni", "Ni", "Ni", "Ni", "Ni", "Ni", "Ni", "B", "B", "B", "B", "B", "B", "Ni", "Ni", "Ni", "Ni", "Ni", "Ni", "Ni", "Ni", "Ni", "Ni", "Ni", "Ni", "B", "B", "B", "B", "B", "B", "Ni", "Ni", "Ni", "Ni", "Ni", "Ni", "Ni", "Ni", "Ni", "B", "B", "B", "Ni", "Ni", "Ni", "B", "B", "B", "Ni", "Ni", "Ni", "Au", "Au", "Au", "Au", "Au", "Au", "Au", "Au", "Au", "Au", "Au", "Au", "Au", "Au", "Au", "Au", "Au", "Au", "Au", "Au", "Au", "Au", "Au", "Au", "Au", "Au", "Au", "Au", "Au", "Au", "Au", "Au", "Au", "Au", "Au", "Au", "Au", "Au", "Au", "Au"], "positions_angstrom": [[-8.696, -3.377, 5.5], [-1.74, 0.686, 5.5], [-8.696, 0.686, 5.5], [-4.0, -4.5, 6.013], [-10.957, -4.5, 6.013], [-4.0, -0.437, 6.013], [-10.349, -2.422, 6.047], [-3.392, 1.641, 6.047], [-3.392, -2.422, 6.047], [-6.436, -4.5, 6.013], [-6.436, 3.626, 6.013], [-6.436, -0.437, 6.013], [-7.044, -2.422, 6.047], [-7.044, -6.485, 6.047], [-7.044, 1.641, 6.047], [-8.696, -1.335, 6.594], [-8.696, -5.398, 6.594], [-1.74, -1.335, 6.594], [-12.175, -2.424, 6.922], [-5.218, 1.639, 6.922], [-5.218, -2.424, 6.922], [-7.523, -3.39, 7.808], [-7.523, -7.452, 7.808], [-7.523, 0.673, 7.808], [-9.87, -3.39, 7.808], [-2.913, 0.673, 7.808], [-2.913, -3.39, 7.808], [-6.936, -1.365, 7.744], [-6.936, -5.427, 7.744], [-6.936, 2.698, 7.744], [-10.457, -1.364, 7.745], [-10.457, -5.427, 7.745], [-3.5, -1.364, 7.745], [-5.218, -4.402, 8.351], [-12.174, -4.402, 8.351], [-5.218, -0.339, 8.351], [-8.696, -1.292, 8.962], [-8.696, -5.355, 8.962], [-1.739, -1.292, 8.962], [-11.001, -2.297, 9.569], [-4.044, 1.766, 9.569], [-4.044, -2.297, 9.569], [-6.39, -6.36, 9.569], [-6.39, 1.766, 9.569], [-6.39, -2.297, 9.569], [-10.435, -0.265, 9.569], [-10.435, -4.328, 9.569], [-3.478, -0.265, 9.569], [-6.956, -0.265, 9.569], [-6.956, -4.328, 9.569], [-6.956, 3.798, 9.569], [-8.703, -3.306, 10.16], [-1.733, 0.757, 10.183], [-8.698, 0.762, 10.172], [-5.214, -4.279, 10.769], [-12.176, -4.231, 10.784], [-5.218, -0.204, 10.764], [-7.538, -1.209, 11.328], [-7.522, -5.286, 11.349], [-7.51, 2.875, 11.361], [-9.874, -1.217, 11.348], [-9.87, -5.26, 11.357], [-2.902, -1.213, 11.335], [-6.951, -3.241, 11.349], [-6.926, -7.286, 11.434], [-6.944, 0.82, 11.394], [-10.466, -3.236, 11.405], [-3.489, 0.831, 11.392], [-3.493, -3.247, 11.386], [-12.171, -2.18, 12.189], [-5.214, 1.88, 12.047], [-5.208, -2.188, 12.077], [-8.705, -3.27, 12.521], [-1.728, 0.85, 12.556], [-8.697, 0.754, 12.553], [-4.031, -4.174, 13.158], [-10.973, -4.171, 13.202], [-4.042, -0.122, 13.126], [-10.356, -2.176, 13.102], [-3.408, 1.934, 13.112], [-3.435, -2.196, 13.061], [-6.409, -4.114, 13.101], [-13.43, -4.141, 13.242], [-6.428, -0.161, 13.154], [-7.023, -2.175, 13.031], [-7.002, -6.188, 13.162], [-7.047, 1.867, 13.069], [-8.699, -1.273, 13.744], [-8.641, -5.25, 13.772], [-1.781, -1.246, 13.627], [-21.693, -0.849, 15.838], [-19.266, -2.291, 14.647], [-17.786, -5.878, 15.222], [-21.53, -3.7, 15.44], [-20.556, -6.5, 15.192], [-20.286, -9.444, 15.278], [-24.286, -4.63, 15.582], [-23.339, -7.38, 15.276], [-16.63, -3.079, 15.104], [-19.124, 0.279, 15.519], [-13.967, -2.981, 17.566], [-17.348, -1.212, 17.231], [-16.822, -4.028, 17.588], [-20.02, -2.068, 17.52], [-19.526, -4.819, 17.314], [-18.992, -7.594, 17.44], [-23.088, -2.749, 17.532], [-22.281, -5.581, 17.474], [-21.71, -8.365, 17.427], [-25.05, -6.39, 17.595], [-21.954, -0.912, 19.543], [-18.476, -2.944, 19.543], [-17.78, -5.788, 19.543], [-21.259, -3.756, 19.543], [-20.563, -6.6, 19.543], [-19.867, -9.444, 19.543], [-24.041, -4.569, 19.543], [-23.346, -7.413, 19.543], [-15.693, -2.131, 19.543], [-19.172, -0.1, 19.543], [-13.954, -3.147, 21.593], [-17.432, -1.116, 21.593], [-16.737, -3.96, 21.593], [-20.215, -1.928, 21.593], [-19.52, -4.772, 21.593], [-18.824, -7.616, 21.593], [-22.998, -2.741, 21.593], [-22.302, -5.585, 21.593], [-21.606, -8.429, 21.593], [-25.085, -6.397, 21.593]]}, "work_of_adhesion_is_capped": "The calculated work to part is larger than the metal's own work of cohesion, so the work of adhesion is the latter. The work to part is the interface's, and a margin of under about 0.1 J/m² doesn't settle which would break first.", "notes_on_the_results": {"warnings": ["The first layer's atoms have moved sideways against one another by 0.5 Å in rms, so that layer has turned or rearranged under the rest of the film, and the results are for that structure. In PET-MAD this placing takes 2.21 J/m² to part, against a median of 2.16 for all 16."]}, "run_times": ["search of a film's placings with PET-MAD (130 atoms): 148 s on 16 vCPUs (AMD EPYC).", "r²SCAN+rVV10 relaxation of a slab, 5 runs (40 to 130 atoms): 50 to 717 s each on 16 vCPUs (AMD EPYC, Intel Xeon)."]}